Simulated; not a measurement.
{"formula": "BiNb3(PO4)6", "space_group": "R3", "property": "dielectric response", "method": {"name": "r²SCAN perturbation theory, at 0 K", "program": "dft", "known_error": "In our tests of r²SCAN on salts of Pb or Bi, without spin–orbit coupling, the static permittivity was typically 17% from the measured one and up to 68% (12 crystals), and no electronic permittivity under 10 was compared with a measurement."}, "notes": ["r²SCAN can greatly overstate the polar distortion of a salt of Pb or Bi, and the frequencies and the static permittivity may then be well off.", "The indices and the reflectance, at normal incidence, hold well below the gap and above the vibrations, and the polarisability is by Clausius and Mossotti's relation. A single permittivity is a mean over directions, and the single index and the reflectance follow from the mean electronic permittivity. The principal indices are listed lowest first, and the birefringence is their spread.", "Tensors have x along a and y in the plane of a and b, and a Born tensor is that of the atom at its site's listed position, with a row for each direction of the field. An element's sites are numbered in the structure's order.", "The listed frequencies are harmonic, at Γ and transverse, with each degenerate set given once. Stability away from Γ wasn't calculated.", "The static permittivity is for a cell that keeps its shape, so it leaves out any part from a piezoelectric strain."], "structure": {"cell": {"a": 8.758, "c": 22.459}, "sites": [["Bi", "3a", 0, 0, -0.0001], ["Nb", "3a", 0, 0, 0.2231], ["Nb", "3a", 0, 0, 0.5047], ["Nb", "3a", 0, 0, 0.7228], ["P", "9b", 0.0457, 0.3791, 0.7817], ["P", "9b", 0.0783, 0.6922, 0.2803], ["O", "9b", 0.0231, 0.2037, 0.4608], ["O", "9b", 0.021, 0.8328, 0.2747], ["O", "9b", 0.0599, 0.2111, 0.7702], ["O", "9b", 0.0666, 0.2326, 0.0628], ["O", "9b", 0.1579, 0.7494, 0.6148], ["O", "9b", 0.1577, 0.4712, 0.8376], ["O", "9b", 0.1907, 0.7202, 0.2248], ["O", "9b", 0.1959, 0.7358, 0.3363]], "relaxed_in": "r²SCAN", "starting_structure": "a guess, made by putting other elements into another crystal's structure, and relaxing or resizing it with learned potentials"}, "values": {"static_permittivity": 11.9, "electronic_permittivity": 3.41, "ionic_permittivity": 8.46, "refractive_index": 1.85, "principal_refractive_indices": [1.823, 1.859, 1.859], "birefringence": 0.036, "reflectance_below_the_gap": 0.088, "electronic_polarisability_Å3_per_formula_unit": 52.9, "static_permittivity_tensor": [[12.1, 0, 0], [0, 12.1, 0], [0, 0, 11.5]], "electronic_permittivity_tensor": [[3.45, 0, 0], [0, 3.45, 0], [0, 0, 3.32]], "born_charges_e": [{"site": "Bi", "mean": 4.88, "tensor": [[5.03, -0.31, 0], [0.31, 5.03, 0], [0, 0, 4.59]]}, {"site": "Nb1", "mean": 7.08, "tensor": [[7.26, -0.22, 0], [0.22, 7.26, 0], [0, 0, 6.72]]}, {"site": "Nb2", "mean": 6.95, "tensor": [[7.03, -0.94, 0], [0.94, 7.03, 0], [0, 0, 6.79]]}, {"site": "Nb3", "mean": 6.98, "tensor": [[6.84, -0.76, 0], [0.76, 6.84, 0], [0, 0, 7.26]]}, {"site": "P1", "mean": 4.87, "tensor": [[4.92, 0.73, -0.34], [-0.42, 5.23, 0.96], [-1.31, 0.87, 4.45]]}, {"site": "P2", "mean": 4.71, "tensor": [[5.34, 0.08, 0.23], [-1.17, 4.18, -0.22], [0.84, -1.36, 4.61]]}, {"site": "O1", "mean": -2.45, "tensor": [[-2.31, 1.54, -0.7], [1.58, -3.27, 1.16], [-0.98, 1.67, -1.77]]}, {"site": "O2", "mean": -2.46, "tensor": [[-2.71, 1.82, -1.08], [1.67, -2.85, 1.14], [-1.04, 1.34, -1.81]]}, {"site": "O3", "mean": -2.5, "tensor": [[-1.57, 1.14, 0.56], [1.18, -4.0, -1.46], [0.84, -1.88, -1.92]]}, {"site": "O4", "mean": -1.97, "tensor": [[-1.53, 0.4, 0.49], [0.68, -2.03, -1.11], [0.5, -0.97, -2.36]]}, {"site": "O5", "mean": -1.97, "tensor": [[-3.33, 0.18, -0.69], [0.5, -1.19, 0.1], [-1.19, -0.06, -1.38]]}, {"site": "O6", "mean": -2.31, "tensor": [[-1.64, -1.03, -0.94], [-0.87, -2.69, -1.75], [-0.67, -1.48, -2.61]]}, {"site": "O7", "mean": -2.3, "tensor": [[-2.99, 0.27, 1.84], [0.35, -1.14, -0.15], [1.43, 0.04, -2.77]]}, {"site": "O8", "mean": -2.25, "tensor": [[-2.76, 0.2, -1.68], [0.36, -1.1, 0.26], [-1.72, 0.27, -2.88]]}], "infrared_active_frequencies_cm-1": [71, 82, 88, 89, 106, 125, 127, 139, 141, 155, 157, 177, 183, 187, 204, 209, 222, 226, 244, 255, 268, 276, 280, 292, 307, 318, 326, 335, 343, 360, 380, 397, 414, 418, 424, 428, 437, 457, 539, 548, 556, 558, 574, 585, 592, 601, 621, 621, 647, 657, 886, 907, 916, 931, 931, 958, 1020, 1029, 1065, 1086, 1129, 1130, 1154, 1181, 1197, 1249], "permittivity_that_each_adds": [0.02, 0.04, 0.0, 0.07, 0.03, 0.0, 0.06, 0.09, 0.0, 0.09, 0.03, 0.34, 0.02, 0.11, 0.03, 0.4, 0.28, 0.16, 0.0, 1.47, 0.18, 0.0, 1.08, 0.01, 0.21, 0.04, 1.42, 0.44, 0.04, 0.0, 0.11, 0.0, 0.05, 0.01, 0.01, 0.01, 0.0, 0.03, 0.03, 0.0, 0.0, 0.02, 0.03, 0.0, 0.0, 0.0, 0.01, 0.05, 0.0, 0.0, 0.35, 0.31, 0.45, 0.0, 0.02, 0.01, 0.01, 0.03, 0.02, 0.0, 0.1, 0.05, 0.03, 0.0, 0.02, 0.0], "other_optical_frequencies_cm-1": [], "highest_polar_longitudinal_frequency_cm-1": 1252}, "ground_state": {"method": "r²SCAN", "program": "dft", "energy_above_hull_meV_per_atom": 0, "magnetic_order": "none"}, "notes_on_the_results": {"notes": ["Of the 8.46 that the ions add to the mean permittivity, 1.47 comes from the vibration at 255 cm⁻¹ (kinetic energy 61% O and 29% Nb), 1.42 from that at 326 cm⁻¹ (74% O and 22% Nb) and 1.08 from that at 280 cm⁻¹ (61% O and 36% Nb). The lowest vibration that adds 0.1 or more is at 177 cm⁻¹ (49% O, 29% Nb and 18% P), and adds 0.34. The polar vibrations' mean frequency, weighted by what each adds and taken over inverse squares, is 263 cm⁻¹. That leaves out those under 89 cm⁻¹, which together add only 0.06.", "The lowest optical vibration's kinetic energy is 69% O and 18% Bi, and the highest one's 63% O and 37% P.", "The remaining notes are on the crystal's structure and ground state.", "Without spin–orbit coupling, a wide gap in r²SCAN of an oxide of Bi is typically within about 10% of the measured edge of absorption."]}, "run_times": {"this_property": ["r²SCAN DFPT Γ-point phonons, permittivity and Born charges with their ground state (34 atoms, 3×3×3 k-mesh, further k-points of its own for the field's response): 78 s on 16 vCPUs (AMD EPYC)."]}}